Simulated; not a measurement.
{"formula": "GaHf3N2", "space_group": "P6_3/mmc", "property": "Bader charges", "method": {"name": "r²SCAN, with Bader's analysis of the density", "program": "our DFT code", "known_error": "In our tests on over 100 crystals, our DFT code's and VASP's mean charges of an element differed by 0.01 e in the median, and by about 0.3 e at most, in perchlorates, where our DFT code's match a calculation with all the electrons."}, "notes": ["Sites are numbered by element in the order of the structure's list, and are given only where an element's atoms differ by 0.05 e or more.", "A Bader charge is not an oxidation state: in a salt it's usually smaller, and in an alloy it also counts how the atoms share the space.", "Our own script averages the atoms' charges, and gives any maximum of the density on a bond between two like atoms of a non-metal or metalloid to those atoms.", "Electrons between the atoms, as in an electride, count as an atom's unless the density has a maximum there.", "The values leave out spin–orbit coupling."], "values": {"mean_charges_e": {"Ga": -1.09, "Hf": 1.69, "N": -1.99}, "charges_of_unlike_sites_e": {"Hf1": 2.1, "Hf2": 1.48}, "mean_basin_volumes_Å3": {"Ga": 21.6, "Hf": 13.0, "N": 11.9}}, "structure": {"cell": {"a": 3.181, "c": 19.28}, "sites": [["Ga", "2b", 0, 0, 0.25], ["Hf", "2a", 0, 0, 0], ["Hf", "4f", "1/3", "2/3", 0.1362], ["N", "4f", "1/3", "2/3", 0.5666]], "relaxed_in": "r²SCAN", "starting_structure": "a calculated one from the Open Quantum Materials Database"}, "ground_state": {"method": "r²SCAN", "program": "our DFT code", "energy_above_hull_meV_per_atom": 52, "magnetic_order": "none"}, "run_times": {"this_property": ["Our DFT code, r²SCAN single point with Bader charges (12 atoms, 768 k-points): 33 s on 4 vCPUs (AMD EPYC)."]}}